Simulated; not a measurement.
{"material": "amorphous Si₅₇Mg₃₇Ge₆ oxide", "family": "silicate glasses and oxynitrides", "design": {"base": "Si", "second": "Mg", "second_percent": 37, "third": "Ge", "third_percent": 6, "fourth": null, "fourth_percent": 0, "nitrogen": 0}, "nominal_atomic_percent": {"Ge": 2.28, "Mg": 14.07, "O": 61.98, "Si": 21.67}, "method": "One cell of this glass, which learned potentials quenched from the melt and DFT then relaxed. One cell's values scatter about the glass's. Springs kept the hot anions from pairing. So fast a quench leaves more disorder than a real glass has, and the composition may really crystallise or unmix. VASP then calculated the cells in r²SCAN+rVV10 at one k-point, without spin. A cell counts as relaxed if no force is over 0.15 eV/Å. A learned potential proposes how the ions follow a strain or a field, and directions in which it slides are pinned. That can leave one cell's modulus a fifth too high. The moduli are Voigt's averages, an upper bound. Neighbours are counted within 1.32 times the cation's usual distance to its three nearest anions, and their means are over the cations. The mean bond length averages each kind of bond's median. The formation energy is from the elements' crystals and molecules, whose runs had their own cutoff and k-meshes, with no correction. The electrons' responses are plain r²SCAN's. The spectrum is of independent electrons on a finer mesh, with the empty bands raised by HSE06's shift. Tauc's line is fitted where α is 30,000 to 200,000 per cm, and no gap is given where it ends well below the cells' lowest transitions. The index is at 633 nm, from ε∞ in a finite field, with that spectrum's dispersion.", "check_against_measurements": {"summary": "Against measurements on dense films and bulk glasses of oxides and oxynitrides, this method's mean error, and its root-mean-square error in a change, were: density 1% low and 5% (45 cases); Young's modulus 18% low and 21% (29 cases); index 1% high and 3% (34 cases); dielectric constant κ 3% low and 37% (76 cases); Tauc gap 13% low and 23% (31 cases, and 1 with no value). Over amorphous materials of all sorts, they were 1% high and 2% for 50 bond lengths, and 1% high and 13% for 53 coordination numbers. No formation energy or thermal conductivity was compared.", "properties": {"density": {"bar": "met", "least_change_taken_as_resolved": "12%"}, "Young's modulus": {"bar": "missed, with an error in a change of 21% (23% among films), against a bar of 11% and 64% for predicting no change", "least_change_taken_as_resolved": "26%"}, "refractive index": {"bar": "missed, with an error in a change of 4.1% among films, against a bar of 3.5% and 19% for predicting no change", "least_change_taken_as_resolved": "7%"}, "dielectric constant κ": {"bar": "missed, with an error in a change of 37% (45% among films), against a bar of 15% and 90% for predicting no change", "least_change_taken_as_resolved": "57%"}, "Tauc gap": {"bar": "missed, with an error in a change of 23%, against a bar of 9% and 39% for predicting no change", "least_change_taken_as_resolved": "26%"}, "mean bond length": {"bar": "missed, with an error in a change of 2.7% among films, against a bar of 2% and 22% for predicting no change", "least_change_taken_as_resolved": "4%"}, "mean coordination number": {"bar": "missed, with an error in a change of 13% (15% among films), against a bar of 10% and 69% for predicting no change", "least_change_taken_as_resolved": "17%"}}}, "atoms_in_the_cell": {"Ge": 2, "Mg": 14, "O": 62, "Si": 22}, "density_g_per_cm3": 2.722, "youngs_modulus_gpa": 64.138, "mean_coordination": 4.342, "mean_bond_length_angstrom": 1.805, "formation_energy_ev_per_atom": -2.896, "static_dielectric_constant": 6.218, "refractive_index": 1.568, "tauc_gap_ev": 5.829, "bulk_modulus_gpa": 49.416, "shear_modulus_gpa": 24.982, "electronic_dielectric_constant": 2.427, "hse06_gap_between_levels_at_gamma_ev": 5.689, "failures": [], "structure_from_the_learned_potential": {"cubic_cell_side_angstrom": 10.864, "positions_angstrom": {"Ge": [[4.965, 7.792, 9.32], [4.132, 3.137, 10.14]], "Mg": [[6.155, 9.281, 1.858], [2.352, 5.101, 9.187], [10.845, 10.015, 4.943], [10.183, 5.556, 9.89], [4.002, 3.848, 2.62], [9.003, 9.787, 7.232], [6.621, 5.509, 10.622], [10.382, 3.099, 8.256], [5.486, 7.088, 4.421], [7.045, 4.964, 2.792], [0.26, 6.975, 4.09], [9.946, 4.027, 4.968], [5.7, 1.398, 1.353], [2.523, 2.077, 5.631]], "O": [[2.649, 10.431, 2.191], [5.599, 2.513, 3.118], [4.397, 4.806, 9.818], [2.392, 3.025, 3.695], [6.869, 3.965, 5.695], [0.219, 5.547, 5.483], [0.273, 4.975, 8.216], [8.187, 8.299, 1.546], [1.175, 0.798, 4.525], [7.664, 4.365, 0.974], [9.226, 3.384, 6.67], [9.728, 8.332, 3.861], [1.092, 1.585, 1.866], [7.241, 0.421, 8.722], [8.036, 9.102, 9.927], [1.182, 5.528, 10.714], [8.924, 10.611, 5.463], [1.214, 3.308, 6.481], [7.101, 3.094, 8.151], [10.562, 2.685, 3.671], [7.269, 2.197, 10.624], [7.982, 8.212, 7.275], [5.49, 9.403, 8.99], [7.426, 6.828, 3.653], [2.55, 2.974, 9.285], [3.715, 7.16, 8.334], [6.351, 6.768, 8.982], [7.894, 5.559, 7.419], [2.39, 5.646, 7.19], [2.436, 0.758, 10.589], [5.59, 5.518, 1.486], [2.669, 9.241, 6.798], [3.12, 5.959, 1.718], [5.082, 5.036, 4.149], [8.453, 3.825, 3.579], [9.32, 3.769, 9.837], [5.079, 1.898, 9.278], [3.501, 7.087, 5.486], [4.633, 4.867, 6.829], [9.348, 2.434, 1.337], [1.454, 9.213, 9.185], [3.785, 9.238, 4.342], [0.553, 6.26, 2.362], [10.317, 8.054, 10.513], [5.015, 7.804, 2.621], [1.288, 8.487, 4.719], [6.454, 0.733, 5.011], [3.809, 0.848, 4.412], [5.166, 10.756, 2.582], [2.223, 0.602, 7.928], [8.45, 6.459, 10.473], [7.371, 9.497, 3.599], [0.546, 10.154, 0.67], [4.232, 2.705, 0.94], [4.738, 7.669, 0.165], [0.224, 1.631, 9.218], [0.101, 9.935, 7.024], [6.332, 10.581, 0.354], [8.381, 1.086, 3.263], [4.646, 2.703, 5.568], [5.711, 7.046, 6.489], [1.872, 7.897, 0.596]], "Si": [[5.291, 4.21, 5.524], [6.756, 10.09, 9.766], [3.936, 6.341, 6.898], [1.708, 0.325, 1.107], [2.734, 8.536, 5.345], [3.789, 10.48, 3.324], [7.055, 6.962, 7.456], [5.25, 1.65, 4.421], [9.098, 2.513, 2.924], [1.176, 2.001, 3.428], [6.681, 1.912, 9.128], [7.799, 4.0, 7.007], [4.559, 6.733, 1.521], [1.545, 9.961, 7.73], [8.292, 8.124, 3.246], [1.58, 6.369, 1.181], [8.494, 3.24, 0.23], [1.782, 1.491, 9.262], [8.729, 7.965, 0.01], [1.012, 4.895, 6.748], [7.798, 0.052, 4.381], [0.86, 8.845, 10.645]]}}, "structure_relaxed_by_dft": {"cubic_cell_side_angstrom": 10.853, "positions_angstrom": {"Ge": [[4.95, 7.794, 9.314], [4.116, 3.143, 10.139]], "Mg": [[6.137, 9.274, 1.845], [2.343, 5.104, 9.17], [10.845, 10.009, 4.932], [10.175, 5.536, 9.879], [3.998, 3.856, 2.626], [9.019, 9.762, 7.201], [6.62, 5.494, 10.603], [10.384, 3.089, 8.241], [5.475, 7.078, 4.422], [7.046, 4.964, 2.789], [0.26, 6.97, 4.088], [9.934, 4.013, 4.967], [5.699, 1.407, 1.36], [2.523, 2.066, 5.639]], "O": [[2.657, 10.416, 2.184], [5.601, 2.52, 3.12], [4.382, 4.817, 9.815], [2.399, 3.034, 3.705], [6.865, 3.963, 5.684], [0.204, 5.544, 5.474], [0.278, 4.973, 8.209], [8.159, 8.277, 1.539], [1.186, 0.79, 4.515], [7.67, 4.364, 0.978], [9.214, 3.373, 6.668], [9.723, 8.33, 3.843], [1.117, 1.6, 1.859], [7.228, 0.431, 8.71], [8.009, 9.085, 9.914], [1.181, 5.508, 10.705], [8.926, 10.6, 5.45], [1.204, 3.3, 6.471], [7.07, 3.109, 8.15], [10.557, 2.674, 3.669], [7.247, 2.205, 10.618], [7.985, 8.204, 7.256], [5.471, 9.406, 8.969], [7.412, 6.819, 3.659], [2.533, 2.976, 9.277], [3.701, 7.146, 8.333], [6.343, 6.771, 8.979], [7.888, 5.557, 7.413], [2.39, 5.64, 7.169], [2.445, 0.752, 10.572], [5.594, 5.519, 1.486], [2.679, 9.223, 6.799], [3.118, 5.948, 1.719], [5.064, 5.033, 4.151], [8.455, 3.826, 3.57], [9.312, 3.754, 9.815], [5.055, 1.893, 9.271], [3.506, 7.077, 5.474], [4.638, 4.86, 6.838], [9.352, 2.425, 1.328], [1.459, 9.203, 9.183], [3.79, 9.237, 4.349], [0.542, 6.24, 2.364], [10.3, 8.054, 10.51], [5.001, 7.804, 2.631], [1.292, 8.478, 4.711], [6.452, 0.728, 5.015], [3.804, 0.852, 4.41], [5.175, 10.759, 2.59], [2.229, 0.602, 7.917], [8.443, 6.442, 10.447], [7.364, 9.492, 3.585], [0.545, 10.15, 0.678], [4.222, 2.707, 0.954], [4.734, 7.677, 0.175], [0.217, 1.611, 9.209], [0.114, 9.917, 7.01], [6.315, 10.579, 0.351], [8.368, 1.087, 3.25], [4.646, 2.694, 5.573], [5.7, 7.041, 6.493], [1.866, 7.881, 0.601]], "Si": [[5.283, 4.204, 5.525], [6.739, 10.086, 9.749], [3.938, 6.336, 6.894], [1.716, 0.329, 1.105], [2.74, 8.525, 5.341], [3.791, 10.471, 3.324], [7.051, 6.959, 7.456], [5.251, 1.646, 4.419], [9.096, 2.509, 2.914], [1.189, 2.005, 3.427], [6.658, 1.917, 9.12], [7.786, 3.997, 7.004], [4.556, 6.73, 1.525], [1.554, 9.946, 7.726], [8.279, 8.115, 3.237], [1.577, 6.351, 1.184], [8.489, 3.233, 0.226], [1.781, 1.488, 9.251], [8.71, 7.951, 0.002], [1.009, 4.893, 6.736], [7.792, 0.053, 4.373], [0.857, 8.837, 10.641]]}}, "run_times": ["melt and quench on the learned potential PET-MAD-S 1.6 (with VASP's single points, to correct its pressure), 6 runs (97 to 100 atoms): 4,791 to 7,715 s each on 4 vCPUs (AMD EPYC).", "r²SCAN+rVV10 relaxation in VASP, 6 runs (97 to 100 atoms): 326 to 623 s each on 16 vCPUs (AMD EPYC, Intel Xeon).", "r²SCAN response to a field in VASP, 4 runs (100 atoms): 896 to 1,931 s each on 16 vCPUs (AMD EPYC).", "r²SCAN+rVV10 force constants in VASP, 4 runs (100 atoms): 839 to 1,338 s each on 16 vCPUs (AMD EPYC).", "r²SCAN+rVV10 elastic constants in VASP, 6 runs (97 to 100 atoms): 1,202 to 2,142 s each on 16 vCPUs (AMD EPYC, Intel Xeon).", "HSE06 levels in VASP, 4 runs (100 atoms): 109 to 216 s each on 16 vCPUs (AMD EPYC).", "r²SCAN optical spectrum in VASP, 4 runs (100 atoms): 380 to 571 s each on 16 vCPUs (AMD EPYC, Intel Xeon)."]}